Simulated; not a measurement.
{"formula": "Hf2CoNi", "space_group": "P4/mmm", "property": "relaxed structure and formation energy", "method": {"name": "r²SCAN", "program": "our DFT code", "known_error": "On magnetic metals in our tests, it missed measured formation enthalpies by 0.08 eV per atom and volumes by 2% on average. Its competing phases and elements may have used any of our builds. Put on one zero, their energies agreed within 0.13 meV per atom in nine of ten, but about one magnetic run in fifty ended in another state."}, "notes": ["A learned potential took the relaxation's first steps, and DFT finished it. No distortion of lower symmetry was looked for, except any that an order of spins or orbitals brings, so the crystal may be unstable against one.", "The values with spin–orbit coupling rest on a further run, with no atom moved and the spins started along c. All the others leave it out. In our tests on six compounds, our DFT code and VASP differed by 0.01 eV per atom on average in the coupling's effect on the formation energy.", "The hull is built from a list of measured and predicted phases of these elements, in the same method. Most of those were relaxed by a learned potential and then loosely by DFT, which in a few left the potential's cell as it was.", "In our tests the cohesive energies of 22 transition metals missed by 0.4 eV per atom on average, and a compound carries its elements' errors in proportion.", "The states at the Fermi level are averaged over about 0.1 eV.", "The formation energy is relative to hcp Hf, ferromagnetic fcc Co (lower in r²SCAN than its usual form) and ferromagnetic fcc Ni.", "r²SCAN puts the magnetic metals Cr, Fe and Co too low in energy beside many of their compounds, so one that has been made can seem unstable, most of all where that element is among its competing phases. In our tests, the formation energies of CoSb, Co₂P, Zr₂Co, HfCo₂, FeGe, FeSi and Cr₃Si lay about 0.1 to 0.2 eV per atom above measured ones, but those of Pt's alloys with Cr or Fe (CrPt₃, FePt, FePt₃ and Fe₃Pt) lay about as far below.", "r²SCAN can give a metal moments that are too large, or that the real one lacks, and can choose the wrong order."], "structure": {"cell": {"a": 4.48, "c": 3.16}, "sites": [["Hf", "2e", 0, 0.5, 0.5], ["Co", "1a", 0, 0, 0], ["Ni", "1c", 0.5, 0.5, 0]], "relaxed_in": "r²SCAN", "before_relaxation": {"source": "a calculated one from the Alexandria database", "space_group": "P4/mmm", "cell": {"a": 4.459, "c": 3.186}, "sites": [["Hf", "2e", 0, 0.5, 0.5], ["Co", "1a", 0, 0, 0], ["Ni", "1c", 0.5, 0.5, 0]]}}, "values": {"formation_energy_eV_per_atom": -0.38, "energy_above_hull_meV_per_atom": 76, "cohesive_energy_eV_per_atom": 5.91, "band_gap_eV": 0.0, "states_at_fermi_level_per_eV_per_atom": 0.71, "unenhanced_sommerfeld_coefficient_mJ_per_K2_per_mol_of_atoms": 1.66, "density_g_per_cm3": 12.42, "volume_Å3_per_atom": 15.86, "magnetic_order": "antiferromagnetic", "kind_of_order_is_decided_in_this_method": true, "net_moment_μB_per_formula_unit": 0.0, "formation_energy_with_spin_orbit_eV_per_atom": -0.391, "band_gap_with_spin_orbit_eV": 0.0, "states_at_fermi_level_with_spin_orbit_per_eV_per_atom": 0.68, "dimensions_of_bonding": 3, "is_polar": false, "nearest_neighbours_Å": {"Hf–Co": 2.74, "Hf–Ni": 2.74}, "neighbours": {"Hf": "4 Co at 2.74 Å, 4 Ni at 2.74 Å and 6 Hf (2 at 3.16 and 4 at 3.17 Å)", "Co": "8 Hf at 2.74 Å, 2 Co at 3.16 Å and 4 Ni at 3.17 Å", "Ni": "8 Hf at 2.74 Å, 2 Ni at 3.16 Å and 4 Co at 3.17 Å"}, "lowest_mixture_of_other_formulas": [{"formula": "HfCo", "space_group": "Pm-3m", "share_of_atoms": 0.5, "formation_energy_eV_per_atom": -0.412, "structure_is_from": "the Materials Project"}, {"formula": "HfNi", "space_group": "Cmcm", "share_of_atoms": 0.5, "formation_energy_eV_per_atom": -0.5, "structure_is_from": "the Materials Project"}], "energy_above_that_mixture_meV_per_atom": 76}, "notes_on_the_results": {"notes": ["Another structure of this formula, one built by analogy with a form of Zr₂CoNi, in space group Amm2, lies 11 meV per atom below the crystal. That structure has a formation energy of −0.392 eV per atom and 15.8 Å³ per atom, and is listed with 4 atoms in its primitive cell. On its own mesh of k-points, that structure's gap is zero in r²SCAN."]}, "run_times": {"relaxation_and_ground_state": ["The learned potential PET-OMat, first guess at the structure, which DFT may not use (4 atoms): 7 s on 4 vCPUs (AMD EPYC).", "Our DFT code, r²SCAN single point, 11 runs: from 8 s (4 atoms, 504 k-points, light settings) to 62 s (16 atoms, 128 k-points, spin-polarised, light settings) on 4 vCPUs (Intel Xeon), summing to 4.5 min.", "Our DFT code, r²SCAN single point, 2 runs (spin-polarised): 45 s (8 atoms, 1,664 k-points) and 50 s (16 atoms, 128 k-points, light settings) on 16 vCPUs (Intel Xeon).", "Our DFT code, r²SCAN relaxation (4 atoms, 588 k-points, spin-polarised, 5 steps): 27 s on 4 vCPUs (Intel Xeon).", "Our DFT code, r²SCAN relaxation, 3 runs (spin-polarised, 5 steps): from 13 s (4 atoms, 3,328 k-points) to 27 s (8 atoms, 288 k-points) on 16 vCPUs, summing to 58 s.", "Our DFT code, r²SCAN single point with band energies (8 atoms, 1,664 k-points, bands at 296 k-points, spin-polarised): 43 s on 16 vCPUs (Intel Xeon).", "Our DFT code, r²SCAN single point with density of states (8 atoms, 180 k-points, 1,440-point k-mesh for the density of states, spin-polarised): 26 s on 16 vCPUs (Intel Xeon).", "Our DFT code, r²SCAN+SOC single point with density of states (8 atoms, 180 k-points, 1,440-point k-mesh for the density of states): 56 s on 16 vCPUs (Intel Xeon).", "Together these used 94 vCPU-minutes."]}}